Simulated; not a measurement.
{"formula": "Ca2Rh4AuSb3", "space_group": "P-4m2", "property": "Mössbauer parameters", "of": {"nucleus": "197Au"}, "method": {"name": "r²SCAN", "program": "dft", "known_error": "Those of linear gold(I) were 11 to 38% too small, and those of square-planar gold(III) up to 1.9 mm/s off, most of all where the measured one is near zero."}, "notes": ["Spin–orbit coupling is left out, which can move the gradients at and beside Au and Sb. In our tests it moved some heavy elements' by next to nothing, and Bi's in Bi₂Se₃ by over half.", "The line was fitted to shifts from −1.47 to +2.45 mm/s, so one outside that range may be further off."], "structure": {"cell": {"a": 4.327, "c": 11.038}, "sites": [["Ca", "2g", 0, 0.5, 0.2621], ["Rh", "1a", 0, 0, 0], ["Rh", "1b", 0.5, 0.5, 0], ["Rh", "2g", 0, 0.5, 0.6399], ["Au", "1c", 0.5, 0.5, 0.5], ["Sb", "1d", 0, 0, 0.5], ["Sb", "2g", 0, 0.5, 0.8674]], "relaxed_in": "r²SCAN", "starting_structure": "a calculated one from the Alexandria database"}, "values": {"sites": {"Au": {"isomer_shift_mm_per_s": null, "quadrupole_splitting_mm_per_s": -0.07, "Vzz_1e21_V_per_m2": -0.66, "asymmetry": 0, "Vzz_axis": "along c"}}}, "ground_state": {"method": "r²SCAN", "program": "dft", "energy_above_hull_meV_per_atom": 76, "magnetic_order": "none"}, "notes_on_the_results": {"notes": ["The parameters are for atoms at rest. Velocities are for the γ ray of 77.3 keV. The splitting has the sign of eQVzz, for the ground level's tabulated quadrupole moment Q of +547 mb (Stone, IAEA, INDC(NDS)-0833, 2021).", "At Au the isomer shift comes out as +2.47 mm/s.", "By Löwdin's projections in the DFT code, Au's d orbitals hold 9.67 electrons, and dxy + dx²−y² − (dxz + dyz)/2 − dz² is −0.02, with z along the axis of Vzz. These counts move charge from anions to cations, so they compare only between sites with like neighbours, and to about 0.03 electron. A positive imbalance makes Vzz more positive, but uneven p orbitals, which aren't counted, often outweigh it.", "The isomer shift is against a source in Pt, from the density at the nucleus by a straight line that is fitted to the measured shifts of 12 sites. It misses those by nearly a fifth of their range, so the shift isn't given as a value."]}, "run_times": {"this_property": ["r²SCAN single point with electric field gradients (10 atoms, 1,960 k-points): 97 s on 4 vCPUs (Intel Xeon).", "r²SCAN single point with electric field gradients on a coarser k-mesh as a check (10 atoms, 968 k-points): 69 s on 4 vCPUs (Intel Xeon).", "r²SCAN single point (10 atoms, 432 k-points): 57 s on 4 vCPUs (AMD EPYC).", "Together these used 15 vCPU-minutes."]}}